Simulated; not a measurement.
{"formula": "Cu2InAlSe4", "space_group": "I-4", "property": "point defect", "of": {"defect": "Al on In's site"}, "method": {"name": "HSE06 supercell at one k-point, with the atoms held where r²SCAN left them after a search in PBEsol, and corrected for its size", "program": "VASP 6.6.1, with our DFT code for the band gap and the permittivities, and pydefect 0.10.1 for the correction"}, "notes": ["Charges from +2 to −2 were calculated, in a supercell of 48 atoms whose images lie 10.7 Å apart. There, at one mean-value k-point, away from Γ, VASP relaxed 15 defect structures with PBEsol, and then, with r²SCAN, the best at each charge that the defect held. A relaxation stops, often at its first step in the second functional, once it is predicted to gain under 4 meV more in the first or 8 meV in the second, and that gain is counted. One that runs out of steps may have up to 50 meV left. The size correction (after Kumagai and Oba) uses a static permittivity of 10.8 to 11.3 by axis.", "VASP then ran HSE06 on one of the defect's structures and on the perfect cell, with the atoms held. Those are the states that were stable in r²SCAN or might become so, and the hybrid hasn't tested any other charge. The valence-band top is the perfect cell's highest level, moved by r²SCAN's step from its k-point to the true top, and the gap of 1.5 eV is HSE06's by our DFT code.", "An electron that might trap itself beside it wasn't sought. Only the nearest neighbours are listed, so longer bonds may be left out.", "The remaining notes are on the crystal's structure and ground state.", "r²SCAN puts Cu's and Ag's filled d levels too high, so such a compound's gap is typically 0.6 to 1.1 eV too narrow, and can close."], "values": {"host_band_gap_eV": 1.47, "stable_charges": [0], "transition_levels": []}, "structure": {"cell": {"a": 5.697, "c": 11.364}, "sites": [["Cu", "2a", 0, 0, 0], ["Cu", "2c", 0, 0.5, 0.25], ["In", "2b", 0, 0, 0.5], ["Al", "2d", 0, 0.5, 0.75], ["Se", "8g", 0.2337, 0.2368, 0.8681]], "relaxed_in": "r²SCAN", "starting_structure": "a calculated one from the Materials Project"}, "ground_state": {"method": "r²SCAN", "program": "our DFT code", "energy_above_hull_meV_per_atom": 4, "magnetic_order": "none"}, "notes_on_the_results": {"notes": ["The defect is neutral at every Fermi level, with no level found in the gap. No positive state was found to be stable in the gap. No negative state was found to be stable in the gap.", "Counting from the valence-band top, the study from r²SCAN's energies, in the same gap, has no level in the gap.", "At a charge of 0, it has 4 Se at 2.42 Å, where In had 4 Se at 2.61 Å."], "on_the_method": {"known_error": "This sort of defect wasn't checked systematically, but donors' levels deeper than 0.1 eV were 0.3 eV from measured ones on average, and anion vacancies' 0.5 eV."}}, "run_times": {"this_property": ["Our DFT code, r²SCAN single point (8 atoms, 4×4×4 k-mesh): 9 s on 4 vCPUs (Intel Xeon Platinum 8488C).", "Our DFT code, HSE06 single point (8 atoms, 75 k-points): 30 s on 16 vCPUs (Intel Xeon).", "Our DFT code, r²SCAN single point with band energies (8 atoms, 5×5×5 k-mesh, bands at 4 k-points): 11 s on 4 vCPUs (Intel Xeon 6975P-C).", "Our DFT code, r²SCAN DFPT Γ-point phonons, permittivity and Born charges with their ground state (8 atoms, 200 k-points, further k-points of its own for the field's response): 2.2 min on 16 vCPUs (AMD EPYC).", "pydefect, finite-size charge corrections, 13 runs: 1 to 3 s each on 4 vCPUs (AMD EPYC), summing to 27 s.", "Its runs, timed or not, include those on the perfect crystal, and the semilocal search for the defect's structures."]}}